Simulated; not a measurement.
{"formula": "Ga2O3", "space_group": "C2/m", "property": "the band gap in LAK, TASK, mTASK or HLE17, semilocal stand-ins for a hybrid", "method": {"name": "a meta-GGA made for gaps, starting from the crystal as relaxed in r²SCAN", "program": "VASP 6.6.1", "settings": {"functional": "TASK"}, "run_in": "TASK", "in_general": "Each meta-GGA is self-consistent on the ground state's structure and magnetic order, without spin–orbit coupling. In our tests against measured gaps, mean errors for s–p semiconductors and wide-gap insulators were: TASK +0.1 and −0.5 eV, mTASK +0.4 and +0.5, LAK −0.2 and −2.4, HLE17 −0.3 and −1.7, and r²SCAN −0.6 and −2.5. All were low for oxides with empty d shells, and TASK averaged −0.7 in oxides and fluorides. VASP gives the levels, and our own scripts find the band edges. Any check in GPAW calls Libxc through a wrapper of our own for LAK and HLE17, and makes some of its PAW files afresh."}, "values": {"band_gap_in_TASK_in_eV": 4.08, "excess_of_the_least_direct_gap_over_the_band_gap_in_TASK_in_eV": 0.04}, "structure": {"cell": {"a": 12.257, "b": 3.039, "c": 5.808, "beta": 103.8}, "sites": [["Ga", "4i", 0.0905, 0, 0.2948], ["Ga", "4i", 0.3413, 0, 0.1855], ["O", "4i", 0.1642, 0, 0.6091], ["O", "4i", 0.1733, 0, 0.0635], ["O", "4i", 0.4963, 0, 0.7562]], "relaxed_in": "r²SCAN", "starting_structure": "a measured one from the Crystallography Open Database"}, "notes_on_the_results": {"notes": ["Band gap in TASK, by VASP, on the structure that r²SCAN gave: 4.08 eV, indirect, from a point near k = (1, 0.1, −0.5) to Γ. The least direct gap is 4.12 eV, at Γ. Here k is in the reciprocal axes of the conventional cell.", "Band gap in r²SCAN itself, by our DFT code in the ground state: 3.02 eV, indirect, from a point near k = (1, 0.1, −0.5) to Γ."]}, "run_times": {"this_calculation": ["VASP, TASK ground state and band-edge search (10 atoms, 96 k-points): 91 s on 16 vCPUs (Intel Xeon)."]}}